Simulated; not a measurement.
{"formula": "Ag2VSe4", "space_group": "P-42m", "property": "lattice thermal conductivity", "of": {"temperature_K": 600}, "method": {"name": "the phonons' Boltzmann equation with three-phonon, four-phonon and isotope scattering but none by electrons, and wave-like tunnelling between branches, on forces from r²SCAN+rVV10", "program": "The DFT code, phono3py 4.13 and FourPhonon 1.3, with our own scripts for the force constants", "known_error": "In our tests near 300 K, some in PBEsol, crystals that were too anharmonic for this method or had imaginary modes came out at 0.3 to 4 times the measured value."}, "notes": ["The crystal is taken as perfectly ordered, and any mixing of its elements on one kind of site, as in a solid solution, would usually lower the conductivity, and greatly if their masses differ widely.", "The supercells' electrons are smeared by 0.2 eV, which weakens any anomaly that comes from the Fermi surface.", "Wavevectors q are in the reciprocal axes of the conventional cell."], "caution": "Some of these results are doubtful; see the notes after them.", "values": {"conductivity_W_per_m_K": null}, "structure": {"cell": {"a": 5.896, "c": 5.432}, "sites": [["Ag", "2e", 0.5, 0, 0], ["V", "1a", 0, 0, 0], ["Se", "4n", 0.2124, 0.2124, 0.2728]], "relaxed_in": "r²SCAN+rVV10", "starting_structure": "a calculated one from the Alexandria database"}, "ground_state": {"method": "r²SCAN+rVV10", "program": "dft", "energy_above_hull_meV_per_atom": 119, "magnetic_order": "none"}, "notes_on_the_results": {"notes": ["The conductivity isn't settled, since in displacements as large as thermal motion's at 600 K the cubic forces are 30.6% of the harmonic ones, and we trust force constants of the lattice at rest only up to 30%. The fitted force constants give no imaginary phonon.", "Its phonons' widths are on average 41.2% of their frequencies, counting none as over 100%, where we trust this perturbation theory only up to 8%. Without four-phonon scattering, whose calculated rates are unsure once they are so high, the mean width would be 12.4%. Much of the heat would pass by tunnelling between modes, which this method overestimates in a crystal of weakly bound layers, chains or molecules. The solution itself came to 0.42 W/(m K), as a mean over directions. That and the figures below may be far off, and count as no values. In our tests, crystals that were too anharmonic mostly came out at 0.4 to 0.9 times their measured conductivities, but CuI at 4 times. The force constants were fitted to the forces in 148 randomly displaced supercells, without the long-range forces of Born charges, which need a gap.", "By direction, the solution came to 0.47 W/(m K) in the plane of a and b, and 0.32 along c. The lowest isn't settled, since much of it is tunnelling between modes, which this method overestimates across weakly bound layers or chains.", "In r²SCAN+rVV10 the crystal has no gap, or one of under 0.1 eV. Heat that electrons carry, which is most of a good metal's, is left out, and so is their scattering of phonons. In our test, InAs, InSb and black phosphorus, whose calculated gaps are under 0.1 eV, came within 13% of their measured conductivities. Cu, TiC and θ-TaN came within 15% of the lattice's part in published calculations that have that scattering, but W was 4 times as high. Al was about 2 to 3.5 times as high as published even without it. TiN, HfN, TaC and NbC, which were checked for their high values, were 4 to 9 times as high as published lattice parts.", "The heat capacity is 1.51 MJ/(m³ K). In displacements as large as classical thermal motion's, the cubic forces are 31% of the harmonic ones. The strongest bonds set that figure, which says little of a loosely held atom. Over all the modes, most of which carry little heat, the phonons' widths are on average 41.2% of their frequencies, and would be 12.4% without four-phonon scattering. Four-phonon collisions make 51% of the scattering of those that carry the heat.", "Half of the heat is carried by phonons below 63 cm⁻¹, and nine tenths below 100, in a spectrum that reaches 369 and whose widest gap runs from 238 to 343. Half is carried by free paths of over 0.98 nm, in modes that hold 4.3% of the heat capacity. Half is carried by phonons that are faster than 1.9 km/s, and half by those that live longer than 0.46 ps. These medians follow whichever modes still carry the heat, so more scattering can raise them.", "By frequency, in steps of 20 cm⁻¹ from zero, the shares of the heat are 22, 10, 17, 25, 16 and 6%, with 3% above 120. By branch, counted from the lowest at each wavevector, the first 6 carry 6, 11, 9, 2, 16 and 30%, and the other 15 together 26%.", "These are the 8 modes with the largest shares of the heat on this mesh of 1,573 wavevectors, each with its number of equivalent wavevectors, its frequency, speed and lifetime, and their joint share: branch 3 at q = (1/11, 0, 1/13), ×8, 18 cm⁻¹, 2.8 km/s, 2.1 ps, 2.1%; branch 2 at q = (2/11, 1/11, 1/13), ×16, 18 cm⁻¹, 2.5 km/s, 1.7 ps, 2.0%; branch 3 at q = (1/11, 0, 0), ×4, 17 cm⁻¹, 3.1 km/s, 2.5 ps, 1.8%; branch 3 at q = (0, 0, 1/13), ×2, 11 cm⁻¹, 2.3 km/s, 7.5 ps, 1.4%; branch 2 at q = (1/11, 1/11, 1/13), ×8, 16 cm⁻¹, 1.9 km/s, 2.8 ps, 1.2%; branch 2 at q = (1/11, 0, 1/13), ×8, 10 cm⁻¹, 1.7 km/s, 3.1 ps, 1.2%; branch 3 at q = (1/11, 1/11, 1/13), ×8, 20 cm⁻¹, 2.2 km/s, 1.3 ps, 0.8%; branch 3 at q = (1/11, 1/11, 0), ×4, 19 cm⁻¹, 2.4 km/s, 1.8 ps, 0.7%. The modes nearest Γ also stand for the longer waves that the mesh misses, so their shares, and those of the lowest frequencies, depend on the mesh. The four-phonon rates are sampled at random, so the lifetime and share of a mode that is scattered mostly that way can be far off.", "It would be 50% higher without four-phonon scattering, the same with one isotope of each element, and the same by relaxation times, which treat every collision as resisting the flow. Tunnelling between modes gives 67% of it, or 0.28 W/(m K), which is left out of the shares of the heat above. In grains of 100 nm, whose walls scatter every phonon, it is 0.42 W/(m K), or 100% as much. That includes 0.28 W/(m K) of tunnelling, which was calculated again with the walls' scattering added to the modes' widths. Of the heat in those grains, tunnelling aside, half is carried below 64 cm⁻¹ and nine tenths below 100, and the lowest three branches carry 25%. Tunnelling isn't calculated again for the mean values without four-phonon scattering and with one isotope of each element, but is held at 0.28 W/(m K).", "By the fitted force constants, the lowest optical mode at Γ is 35 cm⁻¹, with 68% of its kinetic energy on Ag and 32% on Se; and the lowest mode of the waves that double the cell, at X, is 11 cm⁻¹, moving the atoms mostly perpendicular to c, with 71% of its kinetic energy on Se and 19% on Ag. Under 40 cm⁻¹ the fit can be off by tens of cm⁻¹, and can hide a weak instability. A mode can be low because its atoms are heavy, so these shares needn't show which atom is held most loosely.", "At 600 K its phonons are strongly damped. Heat then also shifts their frequencies, which is left out, and can change the value by a third or more.", "Its harmonic spectrum, by frozen waves, leaves it unsettled whether any mode is imaginary. The lowest came out at 9i cm⁻¹ at q = (1/2, 1/4, 0)."]}, "run_times": {"this_property": ["Drawing of randomly displaced supercells: 1 s on 4 vCPUs (AMD EPYC).", "r²SCAN+rVV10 single point, 152 runs: from 12 s (21 atoms, 30 k-points) to 97 s (35 atoms, 25 k-points) on 16 vCPUs, summing to 91 min.", "phono3py and FourPhonon, phonon Boltzmann transport with three-phonon scattering and randomly sampled four-phonon processes, after a fit of force constants to given forces (7 atoms, 1,573 three-phonon q-points): 6.6 min on 16 vCPUs (AMD EPYC).", "Together these used 26 vCPU-hours."]}}